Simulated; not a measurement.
{"formula": "Sr3Ga3SbSi2O14", "space_group": "P321", "property": "point defect", "of": {"defect": "Li on Sr's site"}, "method": {"name": "HSE06 supercell at one k-point, with the atoms held where r²SCAN left them after a search in PBEsol, and corrected for its size", "program": "VASP 6.6.1, with our DFT code for the band gap and the permittivities, and pydefect 0.10.1 for the correction", "known_error": "Only two deep acceptors' levels were checked, which were 0.06 and 0.13 eV deeper than measured; it binds localised holes less deeply than our study in r²SCAN, by up to 2 eV in the widest gaps."}, "notes": ["Charges from +1 to −1 were calculated, in a supercell of 69 atoms whose images lie 9.7 Å apart. There, at one mean-value k-point, away from Γ, VASP relaxed ten defect structures with PBEsol, and then, with r²SCAN, the best at each charge that the defect held. A relaxation stops, often at its first step in the second functional, once it is predicted to gain under 4 meV more in the first or 8 meV in the second, and that gain is counted. One that runs out of steps may have up to 50 meV left. The size correction (after Kumagai and Oba) uses a static permittivity of 10.7 to 16.2 by axis.", "Only the nearest neighbours are listed, so longer bonds may be left out.", "The remaining notes are on the crystal's structure and ground state.", "The gap in r²SCAN is typically 20 to 30% too narrow, by our tests."], "caution": "Some of these results are doubtful; see the notes after them.", "structure": {"cell": {"a": 8.286, "c": 5.091}, "sites": [["Sr", "3e", 0.4324, 0, 0], ["Ga", "3f", 0.7493, 0, 0.5], ["Sb", "1a", 0, 0, 0], ["Si", "2d", "1/3", "2/3", 0.4674], ["O", "2d", "1/3", "2/3", 0.7812], ["O", "6g", 0.094, 0.2223, 0.7711], ["O", "6g", 0.1681, 0.6952, 0.3348]], "relaxed_in": "r²SCAN", "starting_structure": "a calculated one from the Materials Cloud three-dimensional crystals database, as copied in the data set Massive Atomic Diversity"}, "values": {"host_band_gap_eV": 5.51, "stable_charges": [0, -1], "further_charges_may_be_stable": true, "transition_levels": [{"charges": "0/-1", "above_valence_band_eV": 1.15, "below_conduction_band_eV": 4.36}]}, "ground_state": {"method": "r²SCAN", "program": "our DFT code", "energy_above_hull_meV_per_atom": 0, "magnetic_order": "none"}, "notes_on_the_results": {"notes": ["VASP then ran HSE06 on two of the defect's structures and on the perfect cell, with the atoms held. Those are the states that were stable in r²SCAN or might become so, and the hybrid hasn't tested any other charge. The valence-band top is the perfect cell's highest level, moved by r²SCAN's step from its k-point to the true top, and the gap of 5.5 eV is HSE06's by our DFT code. These values leave out spin–orbit coupling, which hardly changes the ground state's gap.", "As the Fermi level rises through the gap, the defect's charge goes from 0 to −1. (0/−1) lies 1.15 eV above the valence-band top and 4.36 eV below the conduction-band bottom. No positive state was found to be stable in the gap (but no starting structure put a second hole into the first one's distortion).", "Counting from the valence-band top, the study from r²SCAN's energies, in the same gap, has (0/−1) at 1.95 eV. That study's energy at a charge of 0 isn't plain r²SCAN's, whose self-interaction tends to spread a carrier. The trapped hole's energy is taken from its orbital, as calculated in the same structure without that carrier.", "At a charge of −1, it has 5 O at 2.02 to 2.61 Å, where Sr had 8 O at 2.52 to 2.92 Å (of which 3 O are now 3.33 to 3.90 Å away), and lies 1.0 Å off the site. At a charge of 0, with one unpaired electron and 78% of the atoms' spin on one O, it has 5 O at 1.99 to 2.62 Å, where Sr had 8 O at 2.52 to 2.92 Å (of which 3 O are now 3.34 to 3.92 Å away), and lies 1.1 Å off the site.", "With self-interaction taken out, the study in r²SCAN traps a hole 1.95 eV from the valence-band top, at a charge of 0. Methods can differ by half an eV or more on such a carrier, even on one structure.", "HSE06 often makes so wide a gap too narrow, by a few tenths of an eV or, in the widest, by over 2 eV, so levels may lie further from one edge or both than is given, and one just inside the true gap may be missed."]}, "run_times": {"this_property": ["Our DFT code, r²SCAN single point (23 atoms, 36 k-points): 17 s on 4 vCPUs (AMD EPYC).", "Our DFT code, HSE06 single point with band energies (23 atoms, 36 k-points, bands at 2 k-points): 90 s on 16 vCPUs (AMD EPYC).", "Our DFT code, r²SCAN single point with band energies (23 atoms, 72 k-points, bands at 4 k-points): 17 s on 4 vCPUs (AMD EPYC).", "Our DFT code, r²SCAN DFPT Γ-point phonons, permittivity and Born charges with their ground state (23 atoms, 36 k-points, further k-points of its own for the field's response): 61 s on 16 vCPUs (AMD EPYC).", "pydefect, finite-size charge corrections, 22 runs: 2 s each on 4 vCPUs, summing to 44 s.", "Its runs, timed or not, include those on the perfect crystal, and the semilocal search for the defect's structures."]}}